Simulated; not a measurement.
{"formula": "SrMn4S8", "space_group": "R-3m", "property": "orbital make-up of the electronic states", "method": {"name": "r²SCAN, with Löwdin's projections of the states", "program": "our DFT code", "known_error": "In our tests on 61 crystals, our DFT code and VASP agreed within 0.05 eV on a centre and 1 point on a share nine times in ten, but another choice of orbitals often changes a share by 10 to 60% of itself, and typically moves a centre by 0.1 eV, or by 0.3 for an early metal's d and 0.7 for a metal's p."}, "notes": ["Our DFT code projects the states on free atoms' orbitals, made orthogonal by Löwdin's method, and our own script averages over energy, so counts and shares are approximate.", "A shell's centre is the mean energy of the middle 80% of its filled states, over all its element's atoms, and its marks are the means around their 10% and 90% points. Its count includes its share of the bonds, so a formally empty shell has one too.", "Energies are from the Fermi level, and states are counted down to −12 eV, or −17 for S 3p. A shell may have gaps between its marks, so its centre is a mean and needn't be a level. Weight in a distant band can pull a mark far out, and the centre too.", "Densities of states are of both spins, and are converged to about 5%, except beside narrow peaks and in dips. Those at the Fermi level are averaged over about 0.1 eV, so beside a steep edge they take in its tail.", "The rest of the states lies in shells that aren't named, such as most elements' outer s, or in no orbital, as between the atoms. Most metals' empty p shells aren't projected on, so their neighbours' counts and shares take in part of that weight.", "The empty d shell of Sr is projected on for the shares, and not for the counts.", "The d shell of Sr is wide enough to take in part of the neighbours' states, so its weight at the Fermi level can be too high.", "The remaining notes are on the crystal's structure and ground state.", "Without a U, r²SCAN can turn an insulating sulfide or selenide with moments into a metal, as r²SCAN did GaV₄S₈ in our tests, though most such metals had no gap in HSE06 either.", "r²SCAN can give a metal moments that are too large, or that the real one lacks, and can choose the wrong order."], "caution": "The crystal's structure or ground state is in some doubt; see the notes after the results.", "values": {"filled_shells": {"Mn 3d": {"electrons_per_atom": 5.2, "centre_eV": -3.89, "lower_mark_eV": -5.4, "upper_mark_eV": -2.0}, "S 3p": {"electrons_per_atom": 4.8, "centre_eV": -3.64, "lower_mark_eV": -5.6, "upper_mark_eV": -1.6}}, "states_at_the_fermi_level_per_eV_per_atom": 0.45, "mean_states_per_eV_per_atom_in_ranges_from_the_fermi_level": {"−1.5 to 0 eV": 0.2, "−0.3 to 0 eV": 0.25, "0 to 0.3 eV": 0.54, "0 to 1.5 eV": 0.76}, "shares_at_the_fermi_level_percent": {"S 3p": 52, "Mn 3d": 41, "Sr 4d": 2, "the rest": 5}, "states_at_the_fermi_level_per_eV_per_atom_of_its_element": {"Sr 4d": 0.13, "Mn 3d": 0.6, "S 3p": 0.38}}, "structure": {"cell": {"a": 6.92, "c": 21.363}, "sites": [["Sr", "3a", 0, 0, 0], ["Mn", "3b", 0, 0, 0.5], ["Mn", "9d", 0.5, 0, 0.5], ["S", "6c", 0, 0, 0.2275], ["S", "18h", 0.1715, 0.8285, 0.5614]], "relaxed_in": "r²SCAN", "starting_structure": "a calculated one, made by putting other elements into a structure from the Materials Project or the Crystallography Open Database and relaxing it with the learned potential PET-OMat"}, "ground_state": {"method": "r²SCAN", "program": "our DFT code", "energy_above_hull_meV_per_atom": 35, "magnetic_order": "ferrimagnetic", "kind_of_order_is_decided_in_this_method": false}, "notes_on_the_results": {"notes": ["Within 1.5 eV of the Fermi level the density of states, per eV and atom and averaged over about 0.1 eV, is highest (1.29) at +1.25 eV. It stays above half of that from +0.48 to +1.43 eV. Within 1.5 eV of the Fermi level it is lowest (0.084) at −0.75 eV.", "The remaining notes are on the crystal's structure and ground state.", "The magnetic order is undecided, since the lowest states are too close to rank with confidence.", "The Mn ions lie on a symmetry axis and, by a rough count from the net moment, may have their d level partly filled. Uniform strains that split it led to no clearly lower state, but no run started from a Jahn–Teller distortion that alternates from ion to ion. So r²SCAN could have missed a gap that needs such a distortion, or an order of the orbitals or charges."]}, "run_times": {"this_property": ["Our DFT code, r²SCAN single point with density of states, 2 runs (13 atoms, 6×6×6 k-mesh, 12×12×12 k-mesh for the density of states, spin-polarised): 56 to 59 s each on 16 vCPUs (AMD EPYC).", "Of these, the runs added for the analysis of the shells (methods run: r²SCAN) used 16 vCPU-minutes.", "Of these, the runs added for the analysis of the Fermi level (methods run: r²SCAN) used 15 vCPU-minutes.", "A calculation may also rest on runs that weren't added for it."]}}